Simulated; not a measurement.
{"material": "amorphous As₂₅Ge₂₄Te₅₁", "nominal_atomic_percent": {"As": 25.0, "Ge": 24.0, "Te": 51.0}, "how_its_cells_were_made": "A learned potential (a NEP) cooled 6 melts of about 100 atoms (starting temperature 1200 K) at 0.7 K/ps, under 0.3 GPa, and another, PET-MAD, annealed them. VASP, in r²SCAN+rVV10 without spin, then relaxed each glass's atoms and volume at 0 K. The melts were cooled under a load, which was chosen to bring six trial glasses near their measured densities. So fast a quench leaves more disorder than a real glass has, and the composition may really crystallise or unmix.", "cells": 6, "density": {"method": "The volume that VASP's r²SCAN+rVV10 gave after the learned potential's quench.", "known_error": "It was about 4% under the measured density in 32 chalcogenide glasses and films.", "g_per_cm3": 5.29}, "thermal_conductivity": {"method": "Calculated by the harmonic theory of Allen and Feldman, in r²SCAN+rVV10 without spin, by our plane-wave PAW DFT code. That relaxed each cell's atoms again at its volume, to 0.003 eV/Å, and found its force constants by perturbation theory, at 300 eV and Γ. They were interpolated to 4×4×4 wavevectors, with the long-ranged forces of the Born charges. Those forces are left out in cells 1, 2, 3, 4 and 5, and the levels there are smeared by 0.05 eV. A mode's diffusivity sums its couplings to the others by the heat flux, and we gave that sum's delta function a Gaussian's standard deviation of 0.31 to 0.34 meV, which is four spacings of the lower half of the modes. The modes have Bose–Einstein statistics, and the structure is frozen at every temperature. Anharmonicity, the long free paths of sound waves, any electrons' heat and a film's interfaces are left out.", "known_error": "It usually reads low, and it failed its check on changes. For about 35 chalcogenide glasses and films at room temperature, it gave a median of about 0.75 of the measured value, and 0.6 to 1.15 for eight in ten. Most bulk selenides read about 0.7, as did Ge₂Sb₂Te₅, the best-measured film, while one laboratory's films and two Te-rich glasses mostly read high. It followed the changes among bulk Ge–Ga–Se glasses, but among like tellurides it did worse than assuming none. Other temperatures are unchecked, and many such glasses soften or crystallise below 600 K.", "numerical_tests": "In tests on about ten chalcogenide cells, another k-point moved the value at 300 K by up to 4%, and the recommended 500 eV by about 1% at most. Leaving out the Born charges' forces lowered it by 2 to 6%. VASP's force constants, with our own sum, gave 7% more in one cell. Twice the atoms moved GeSe₂'s by −1 ± 3%.", "cautions": ["Some of these results are doubtful; see the notes after them."], "at_300_k_w_per_m_k": 0.137, "its_standard_error_over_the_cells": 0.001, "by_cell_at_300_k_w_per_m_k": {"1": 0.137, "2": 0.136, "3": 0.14, "4": 0.14, "5": 0.136, "6": 0.134}, "thermal_diffusivity_at_300_k_mm2_per_s": 0.109, "by_temperature_w_per_m_k": {"100 K": 0.128, "150 K": 0.133, "200 K": 0.135, "250 K": 0.137, "300 K": 0.137, "400 K": 0.138, "500 K": 0.138, "600 K": 0.138}, "notes_on_the_results": {"cautions": ["In cell 2, some interpolated modes away from Γ are imaginary, and are left out.", "Cell 3: Its response to a field was very uneven, or off by over 10% by the program's estimate, so it was run again without the field."]}}, "minimum_thermal_conductivity": {"method": "Cahill and Pohl's formula, for comparison, with the speeds of sound from Voigt's averages of VASP's r²SCAN+rVV10 elastic constants. For those a learned potential proposed how the ions follow a strain.", "known_error": "It reads high. For about 35 chalcogenides, the value at 300 K was a median 1.3 times the measured one, and 1.1 to 2.1 for eight in ten. Such cells' Young's moduli average about 14% under the measured ones, so the speeds are probably a little low.", "longitudinal_and_transverse_speeds_km_per_s": [2.38, 1.32], "at_300_k_w_per_m_k": 0.27, "at_high_temperature_w_per_m_k": 0.28}, "thermodynamics": {"method": "Our harmonic sums over the same r²SCAN+rVV10 modes of our DFT code, at constant volume.", "known_error": "They weren't checked against measurements. They leave out anharmonicity, expansion, the glass transition and the configurational entropy.", "heat_capacity_j_per_g_k": {"100 K": 0.186, "150 K": 0.214, "200 K": 0.227, "250 K": 0.234, "300 K": 0.237, "400 K": 0.241, "500 K": 0.243, "600 K": 0.244}, "vibrational_entropy_at_300_k_j_per_k_and_mole_of_atoms": 44.6, "zero_point_energy_mev_per_atom": 22.6}, "vibrations": {"method": "Our sums over the same harmonic r²SCAN+rVV10 modes and Allen–Feldman diffusivities of our DFT code, with the cells pooled. A participation ratio is 1 where all atoms share a mode's energy equally.", "known_error": "They weren't checked against measurements. In four cells of various glasses, VASP's wavenumbers agreed within about 5 cm⁻¹ (root mean square). So small a cell describes the lowest band poorly, and overstates a localised mode's participation ratio.", "columns": ["per cent of the modes", "their mean diffusivity in mm²/s", "per cent of the conductivity at 300 K", "their mean participation ratio at Γ", "per cent of the infrared intensity at Γ, by the Born charges of cell 6"], "by_wavenumber_per_cm": {"0 to 20": [2.5, 0.513, 12.1, 0.33, 2.0], "20 to 40": [10.2, 0.276, 26.6, 0.41, 4.3], "40 to 60": [13.8, 0.195, 25.5, 0.42, 6.7], "60 to 80": [13.8, 0.139, 18.1, 0.44, 7.1], "80 to 100": [10.4, 0.089, 8.7, 0.39, 4.5], "100 to 120": [4.7, 0.039, 1.7, 0.21, 7.3], "120 to 140": [5.1, 0.024, 1.1, 0.14, 5.9], "140 to 160": [4.5, 0.018, 0.7, 0.11, 6.3], "160 to 180": [5.8, 0.018, 0.9, 0.1, 11.5], "180 to 200": [7.2, 0.018, 1.1, 0.12, 12.8], "200 to 220": [9.0, 0.023, 1.8, 0.14, 13.1], "220 to 240": [7.1, 0.019, 1.2, 0.11, 13.3], "240 to 260": [4.4, 0.01, 0.4, 0.07, 3.9], "260 to 280": [1.3, 0.003, 0.0, 0.04, 1.2], "280 to 300": [0.1, 0.0, 0.0, 0.03, 0.1]}}, "run_times": ["r²SCAN+rVV10 relaxation, perturbation theory and Allen–Feldman sums in our DFT code, 5 runs (96 to 104 atoms): 813 to 3,625 s each on 16 vCPUs (AMD EPYC).", "r²SCAN+rVV10 relaxation, perturbation theory with a field and Allen–Feldman sums in our DFT code, 2 runs (96 to 104 atoms): 1,060 to 3,234 s each on 16 vCPUs (AMD EPYC)."]}